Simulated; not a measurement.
{"formula": "AuTi3S6", "space_group": "R-3", "property": "plasma frequency and Fermi velocity", "method": {"name": "r²SCAN", "program": "The DFT code and BoltzTraP2 26.3.1", "known_error": "In our tests on 28 metals, its plasma frequencies missed the measured ones by 13% in the median and were mostly too high, most of all in the magnets Fe and FeSn, at 1.7 and 2.6 times the measured."}, "notes": ["BoltzTraP2 interpolated the bands from 523 irreducible k-points. The sums over the Fermi surface are at 300 K, without spin–orbit coupling. The plasma frequency is Drude's, unscreened. All electrons are taken to have one mean free path λ, which isn't calculated. Correlations that make electrons heavier are left out."], "values": {"plasma_frequency_eV": 2.14, "rms_fermi_velocity_1e5_m_per_s": 3.18, "resistivity_times_mean_free_path_1e-16_ohm_m2": 35.4, "lowest_plasma_frequency_eV": 1.34, "highest_plasma_frequency_eV": 2.44, "resistivity_times_mean_free_path_along_best_axis_1e-16_ohm_m2": 27.7, "resistivity_times_mean_free_path_along_worst_axis_1e-16_ohm_m2": 80.3}, "structure": {"cell": {"a": 5.959, "c": 18.662}, "sites": [["Au", "3a", 0, 0, 0], ["Ti", "3b", 0, 0, 0.5], ["Ti", "6c", 0, 0, 0.1679], ["S", "18f", -0.0003, 0.3381, 0.9095]], "relaxed_in": "r²SCAN", "starting_structure": "a calculated one from the Alexandria database"}, "ground_state": {"method": "r²SCAN", "program": "dft", "energy_above_hull_meV_per_atom": 83, "magnetic_order": "none"}, "notes_on_the_results": {"notes": ["The plasma frequency is 2.44 eV in the ab plane and 1.34 along c, with a root mean square of 2.14. On their own k-mesh, these sums have 0.33 states per eV and atom at the Fermi level.", "The resistivity times λ is 27.7 × 10⁻¹⁶ Ω m² in the ab plane and 80.3 along c, with a harmonic mean of 35.4."]}, "run_times": {"this_property": ["r²SCAN single point with band energies, 5 runs (10 atoms, 245 k-points): from 5 s (bands at 74 k-points) to 15 s (bands at 523 k-points) on 16 vCPUs (AMD EPYC), summing to 54 s.", "BoltzTraP2, band interpolation and Boltzmann transport, 3 runs (10 atoms): from 3 s (3 bands, 74 irreducible k-points) to 4 s (5 bands, 523 irreducible k-points) on 4 vCPUs (AMD EPYC), summing to 11 s.", "Together these used 15 vCPU-minutes."]}}